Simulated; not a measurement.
{"formula": "Ba2CaSi2O6", "space_group": "R-3m", "property": "large polarons", "method": {"name": "r²SCAN, by Fröhlich's model and Feynman's solution of it, from the band masses, the Born charges and the vibrations at Γ", "program": "dft", "known_error": "In our tests on six simple semiconductors and halides, the electrons' coupling lay within 20% of the value that follows from measurements in five (listed by Devreese, arXiv:cond-mat/0004497) and was half of it in CuCl (whose measured phonon we took from memory), and holes, edges of d or f bands and compounds of Pb, Bi or Po weren't tested."}, "notes": ["Masses are in electron masses, at the polar phonons' energy from each band edge, and α is the Fröhlich coupling. The model leaves out short-range forces, which can trap a carrier whatever its α.", "Here k is in the reciprocal vectors of the cell that is given.", "The remaining notes are on the crystal's structure and ground state.", "The gap in r²SCAN is typically 20 to 30% too narrow, by our tests."], "caution": "Some of these results are doubtful; see the notes after them.", "values": {"electron_frohlich_coupling": null, "electron_polaron_binding_meV": null, "electron_polaron_mass_m_e": null, "hole_frohlich_coupling": null, "hole_polaron_binding_meV": null, "hole_polaron_mass_m_e": null, "mean_longitudinal_polar_phonon_meV": null}, "structure": {"cell": {"a": 5.89, "c": 18.088}, "sites": [["Ba", "6c", 0, 0, 0.2546], ["Ca", "3a", 0, 0, 0], ["Si", "6c", 0, 0, 0.4367], ["O", "18h", 0.15, 0.85, 0.5948]], "relaxed_in": "r²SCAN", "starting_structure": "a calculated one from the Alexandria database"}, "ground_state": {"method": "r²SCAN", "program": "dft", "energy_above_hull_meV_per_atom": 108, "magnetic_order": "none"}, "notes_on_the_results": {"notes": ["A vibration at Γ is imaginary, at 103i cm⁻¹, so the crystal would distort. That vibration's kinetic energy is 85% O.", "ε∞ is 3.24. What follows is for the undistorted crystal, and leaves out any vibration that stays imaginary with the long wave's own field. By the others, 1/ε∞ − 1/ε₀, as a mean over directions, is 0.276. The longitudinal polar modes that screen most lie between 17 and 120 meV. One mean stands for them only roughly. Of all this, only ε∞ counts as a value.", "Electrons, at Γ: the conductivity mass is 1.5, and α uses ⟨√m⟩² = 1.8, over 2 bands. Summed over the polar modes, α is 7.53, and with a mean phonon of 37 meV the length √(ħ/2mω) is 7.6 Å. The polaron is bound by 329 meV, and its mass is 190. With the band's anisotropy, the coupling is taken to add to the polaron's mass as α = 10.25 would in a round band. The bands' mixing, which is left out, would make the polaron heavier. By direction and band, the masses run from about 0.54 to 5.9 or more, so one mass stands for them only roughly. The polaron's binding and mass are unsure, since so strongly coupled a carrier may well trap itself and hop, which a large polaron's model doesn't describe. None of these numbers for the electrons counts as a value, since the crystal would distort.", "Holes, at the zone-boundary point k = (0, 0, 1.5): the conductivity mass is 1.2, and α uses ⟨√m⟩² = 1.3. Summed over the polar modes, α is 6.46, and with a mean phonon of 37 meV the length √(ħ/2mω) is 8.8 Å. The polaron is bound by 270 meV, and its mass is 24. With the band's anisotropy, the coupling is taken to add to the polaron's mass as α = 7.41 would in a round band. By direction and band, the masses run from about 0.63 to 2.1 or more, so one mass stands for them only roughly. The polaron's binding and mass are unsure, since so strongly coupled a carrier may well trap itself and hop, which a large polaron's model doesn't describe. None of these numbers for the holes counts as a value, since the crystal would distort."]}, "run_times": {"this_property": ["r²SCAN DFPT Γ-point phonons, permittivity and Born charges with their ground state (11 atoms, 4×4×4 k-mesh, further k-points of its own for the field's response): 42 s on 16 vCPUs (Intel Xeon).", "r²SCAN single point with band energies, 2 runs (11 atoms, 4×4×4 k-mesh, bands at 56 k-points): 13 s each on 4 vCPUs (Intel Xeon).", "Together these used 13 vCPU-minutes."]}}